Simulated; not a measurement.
{"formula": "Cr4InGeN2", "space_group": "P-6m2", "property": "magnetic ground state among collinear orders", "method": {"name": "r²SCAN", "program": "dft", "known_error": "On metals of V to Ni other than oxides and halides in our tests, it told rightly whether a magnet has a net moment or is an antiferromagnet in 82 of 96, made strong magnets' net moments 14% too large on average, and gave moments to 13 of 22 that have no magnetic order. Its competing phases and elements may have used any of our builds. Put on one zero, their energies agreed within 0.13 meV per atom in nine of ten, but about one magnetic run in fifty ended in another state."}, "notes": ["The moments are spins alone, and a site's is that within a sphere whose radius is about 0.4 of its atom's shortest bond.", "A label such as Cr1 counts that element's sites, in the structure's order.", "Plain r²SCAN's moments in the antiferromagnetic metals that we tested were about right where the measured ones are large, but 1 to 2 μB too high where those are about 2 μB or less. Plain r²SCAN also gives moments, small or large, to many metals that have no magnetic order.", "r²SCAN's large moments on Cr made several metals' volumes over 5% too large in our tests.", "r²SCAN puts the magnetic metals Cr, Fe and Co too low in energy beside many of their compounds, so this crystal's energy above the hull may be too high."], "caution": "Some of these results are doubtful; see the notes after them.", "structure": {"cell": {"a": 3.044, "c": 12.713}, "sites": [["Cr", "2g", 0, 0, 0.3467], ["Cr", "2h", "1/3", "2/3", 0.1853], ["In", "1a", 0, 0, 0], ["Ge", "1d", "1/3", "2/3", 0.5], ["N", "2i", "2/3", "1/3", 0.2555]], "relaxed_in": "r²SCAN", "starting_structure": "a calculated one from the Open Quantum Materials Database"}, "values": {"magnetic_order": "antiferromagnetic", "kind_of_order_is_decided_in_this_method": true, "net_moment_μB_per_formula_unit": 0.0, "site_moments_μB": {"Cr1": [2.65, -2.65], "Cr2": [1.9, -1.9]}, "list_of_orders": [{"order": "the ground state's order (spins opposed in all of the Cr1–Cr2 pairs at 2.70 Å, all of the Cr1–Cr1 pairs at 3.90 Å, all of the Cr1–Cr2 pairs at 4.07 Å and all of the Cr2–Cr2 pairs at 4.65 Å)", "energy_meV_per_magnetic_atom": -212}, {"order": "spins opposed in all of the Cr1–Cr2 pairs at 2.70 Å, all of the Cr1–Cr1 pairs at 3.90 Å, all of the Cr1–Cr2 pairs at 4.07 Å and none of the Cr2–Cr2 pairs at 4.65 Å", "energy_meV_per_magnetic_atom": -209}, {"order": "spins opposed in all of the Cr1–Cr2 pairs at 2.70 Å, none of the Cr1–Cr1 pairs at 3.90 Å, all of the Cr1–Cr2 pairs at 4.07 Å and none of the Cr2–Cr2 pairs at 4.65 Å", "energy_meV_per_magnetic_atom": -194}, {"order": "parallel spins", "energy_meV_per_magnetic_atom": 0}]}, "ground_state": {"method": "r²SCAN", "program": "dft", "energy_above_hull_meV_per_atom": 88}, "notes_on_the_results": {"notes": ["By their coarse meshes of k-points, the list's energies can be several meV off.", "Spins are opposed in all of the Cr1–Cr2 pairs at 2.70 Å and in none of the Cr1–Cr1 pairs at 3.04 Å. The spins form alternating (001) layers, 2.0 to 4.7 Å apart. The pairs that N bridges at over 140° are Cr–N–Cr at 4.07 Å (173°), all opposed.", "This is the lowest state found from 26 collinear starts. The list's distances and energies, per Cr, are from rougher runs with fewer k-points, on one structure close to the final one. With the two compared states relaxed and with the full k-points, this state lies 160 meV per Cr below parallel spins. The list leaves out further states, from −113 up."]}}